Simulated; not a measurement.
{"formula": "Sc6IrZn3", "space_group": "P2_1/m", "property": "Mössbauer parameters", "of": {"nucleus": "193Ir"}, "method": {"name": "r²SCAN", "program": "dft", "known_error": "These runs use the DFT code's usual PAW data, as the ground state did."}, "notes": ["The hyperfine field rests on the calculated magnetic order, leaves out its orbital and dipolar parts, which can be as large, and isn't given as a value. It has hardly been tested at this nucleus, and may be several times off.", "Spin–orbit coupling is left out, which can move the gradients at and beside Ir. In our tests it moved some heavy elements' by next to nothing, and Bi's in Bi₂Se₃ by over half.", "The gradients are those of the magnetic state, whose order, uneven filling of the orbitals or slight distortion can give a site a gradient or an asymmetry that the structure's symmetry forbids."], "caution": "The crystal's structure or ground state is in some doubt; see the notes after the results.", "values": {"sites": {"Ir": {"isomer_shift_mm_per_s": 1.98, "quadrupole_splitting_mm_per_s": -1.89, "Vzz_1e21_V_per_m2": -12.0, "asymmetry": 0.38, "Vzz_axis": "along b", "contact_hyperfine_field_T": null}}}, "structure": {"cell": {"a": 8.257, "b": 4.729, "c": 10.356, "beta": 108.25}, "sites": [["Sc", "2e", 0.0307, 0.25, 0.4103], ["Sc", "2e", 0.2635, 0.25, 0.0012], ["Sc", "2e", 0.3735, 0.25, 0.3392], ["Sc", "2e", 0.3852, 0.25, 0.6335], ["Sc", "2e", 0.6562, 0.25, 0.1777], ["Sc", "2e", 0.8329, 0.25, 0.8333], ["Ir", "2e", 0.5421, 0.25, 0.9016], ["Zn", "2e", 0.0944, 0.25, 0.7178], ["Zn", "2e", 0.7278, 0.25, 0.528], ["Zn", "2e", 0.9829, 0.25, 0.1303]], "relaxed_in": "r²SCAN", "starting_structure": "a calculated one from the Alexandria database"}, "ground_state": {"method": "r²SCAN", "program": "dft", "energy_above_hull_meV_per_atom": 56, "magnetic_order": "ferromagnetic", "kind_of_order_is_decided_in_this_method": false}, "notes_on_the_results": {"notes": ["The parameters are for atoms at rest. Velocities are for the γ ray of 73 keV. The splitting has the sign of eQVzz, for the ground level's tabulated quadrupole moment Q of +751 mb (Stone, IAEA, INDC(NDS)-0833, 2021).", "At Ir the calculation gives a contact hyperfine field of −4.2 T, counted as positive along the crystal's net spin moment.", "By Löwdin's projections in the DFT code, Ir's d orbitals hold 8.11 electrons, and dxy + dx²−y² − (dxz + dyz)/2 − dz² is −0.01, with z along the axis of Vzz. These counts move charge from anions to cations, so they compare only between sites with like neighbours, and to about 0.03 electron. A positive imbalance makes Vzz more positive, but uneven p orbitals, which aren't counted, often outweigh it.", "The isomer shift is against Ir metal, from the density at the nucleus by a straight line that is fitted to the measured shifts of 7 sites. So few sites make the known error itself unsure, and five of them are complex ions, which we calculated in salts of our own choice.", "The remaining notes are on the crystal's structure and ground state.", "The magnetic order is undecided, since the lowest states are too close to rank with confidence. DFT often gives a metal weak moments that the real one lacks, so this one's may not be real."]}, "run_times": {"this_property": ["r²SCAN single point with electric field gradients (20 atoms, 480 k-points, spin-polarised): 7.7 min on 16 vCPUs (Intel Xeon).", "r²SCAN single point with electric field gradients on a coarser k-mesh as a check (20 atoms, 240 k-points, spin-polarised): 4.3 min on 16 vCPUs (Intel Xeon).", "r²SCAN single point (20 atoms, 240 k-points, spin-polarised): 2.4 min on 16 vCPUs (Intel Xeon).", "Together these used 3.9 vCPU-hours."]}}